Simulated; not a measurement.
{"formula": "Ti5Ir4Pt", "space_group": "P4/mmm", "property": "relaxed structure and formation energy", "method": {"name": "r²SCAN", "program": "dft", "known_error": "On alloys and other crystals with few anions or none in our tests, it missed measured formation enthalpies by 0.05 eV per atom and volumes by 1.5% on average. Its competing phases and elements may have used any of our builds. Put on one zero, their energies agreed within 0.13 meV per atom in nine of ten, but about one magnetic run in fifty ended in another state."}, "notes": ["A learned potential took the relaxation's first steps, and DFT finished it. No distortion of lower symmetry was looked for, except any that an order of spins or orbitals brings, so the crystal may be unstable against one.", "The values with spin–orbit coupling rest on a further run, with no atom moved and the spins started along c. All the others leave it out.", "The hull is built from a list of measured and predicted phases of these elements, in the same method. Most of those were relaxed by a learned potential and then loosely by DFT, which in a few left the potential's cell as it was.", "In our tests the cohesive energies of 22 transition metals missed by 0.4 eV per atom on average, and a compound carries its elements' errors in proportion.", "The states at the Fermi level are averaged over about 0.1 eV.", "A label such as Ti1 counts that element's sites, in the structure's order.", "The formation energy is relative to ω-Ti (lower in r²SCAN than its usual form), fcc Ir and fcc Pt.", "Our list of phases has no other structure of this formula, so none was compared.", "r²SCAN can give a metal moments that are too large, or that the real one lacks, and can choose the wrong order."], "caution": "Some of these results are doubtful; see the notes after them.", "values": {"formation_energy_eV_per_atom": -0.939, "energy_above_hull_meV_per_atom": 27, "cohesive_energy_eV_per_atom": 6.7, "band_gap_eV": 0.0, "states_at_fermi_level_per_eV_per_atom": 0.82, "unenhanced_sommerfeld_coefficient_mJ_per_K2_per_mol_of_atoms": 1.93, "density_g_per_cm3": 13.31, "volume_Å3_per_atom": 15.01, "magnetic_order": "antiferromagnetic", "kind_of_order_is_decided_in_this_method": false, "net_moment_μB_per_formula_unit": 0.0, "formation_energy_with_spin_orbit_eV_per_atom": -0.932, "band_gap_with_spin_orbit_eV": 0.0, "states_at_fermi_level_with_spin_orbit_per_eV_per_atom": 0.81, "dimensions_of_bonding": 3, "is_polar": false, "nearest_neighbours_Å": {"Ti–Ir": 2.67, "Ti–Pt": 2.8}, "neighbours": {"Ti1": "8 Ir at 2.73 Å and 4 Ti at 2.90 Å [cuboctahedron]", "Ti2": "8 Ir at 2.67 Å and 4 Ti at 2.90 Å [cuboctahedron]", "Ti3": "4 Ir at 2.72 Å, 4 Pt at 2.80 Å and 4 Ti at 2.90 Å [cuboctahedron]", "Ir1": "8 Ti (4 at 2.67 and 4 at 2.73 Å) and 4 Ir at 2.90 Å [cuboctahedron]", "Ir2": "8 Ti (4 at 2.67 and 4 at 2.72 Å) and 4 Ir at 2.90 Å [cuboctahedron]", "Pt": "8 Ti at 2.80 Å and 4 Pt at 2.90 Å [cuboctahedron]"}, "shortest_distances_of_other_pairs_Å": {"Ir–Pt": 3.69}, "lowest_mixture_of_other_formulas": [{"formula": "TiIr", "space_group": "Cmmm", "share_of_atoms": 0.8, "formation_energy_eV_per_atom": -0.957, "structure_is_from": "OQMD"}, {"formula": "TiPt", "space_group": "P2_1/m", "share_of_atoms": 0.2, "formation_energy_eV_per_atom": -1.005, "structure_is_by_analogy": true}], "energy_above_that_mixture_meV_per_atom": 27}, "structure": {"cell": {"a": 2.904, "c": 17.797}, "sites": [["Ti", "1a", 0, 0, 0], ["Ti", "2g", 0, 0, 0.1969], ["Ti", "2g", 0, 0, 0.3931], ["Ir", "2h", 0.5, 0.5, 0.1013], ["Ir", "2h", 0.5, 0.5, 0.2928], ["Pt", "1d", 0.5, 0.5, 0.5]], "relaxed_in": "r²SCAN", "before_relaxation": {"source": "a calculated one from the Alexandria database", "space_group": "P4/mmm", "cell": {"a": 2.907, "c": 17.986}, "sites": [["Ti", "1a", 0, 0, 0], ["Ti", "2g", 0, 0, 0.1971], ["Ti", "2g", 0, 0, 0.3932], ["Ir", "2h", 0.5, 0.5, 0.0994], ["Ir", "2h", 0.5, 0.5, 0.2952], ["Pt", "1d", 0.5, 0.5, 0.5]]}}, "notes_on_the_results": {"notes": ["The magnetic order is undecided, since the lowest states are too close to rank with confidence."]}, "run_times": {"relaxation_and_ground_state": ["The learned potential PET-MAD, first guess at the structure, which DFT may not use (10 atoms): 14 s on 4 vCPUs (AMD EPYC).", "r²SCAN single point, 7 runs (10 atoms): from 12 s (200 k-points, light settings) to 54 s (576 k-points, spin-polarised) on 4 vCPUs (AMD EPYC), summing to 2.9 min.", "r²SCAN single point, 8 runs (spin-polarised): from 8 s (20 atoms, 144 k-points, light settings) to 60 s (20 atoms, 288 k-points) on 16 vCPUs (AMD EPYC), summing to 3.1 min.", "r²SCAN relaxation, 3 runs (spin-polarised): from 20 s (10 atoms, 324 k-points, 6 steps) to 51 s (20 atoms, 288 k-points, 4 steps) on 16 vCPUs (AMD EPYC), summing to 92 s.", "r²SCAN single point, 2 runs (20 atoms, 100 k-points, spin-polarised, light settings): 50 to 56 s each on 4 vCPUs (AMD EPYC).", "r²SCAN single point, 2 runs (20 atoms, 121 k-points, spin-polarised, light settings): 20 to 24 s each on 16 vCPUs (AMD EPYC).", "r²SCAN single point with band energies (20 atoms, 288 k-points, bands at 119 k-points, spin-polarised): 57 s on 16 vCPUs (AMD EPYC).", "r²SCAN single point with density of states (20 atoms, 98 k-points, 784-point k-mesh for the density of states, spin-polarised): 34 s on 16 vCPUs (AMD EPYC).", "r²SCAN+SOC single point with density of states (20 atoms, 98 k-points, 784-point k-mesh for the density of states): 2.8 min on 16 vCPUs (AMD EPYC).", "Together these used 2.9 vCPU-hours."]}}